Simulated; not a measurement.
{"formula": "AgBiFe2O6(O2)", "space_group": "P1", "property": "electronic permittivity and Born charges", "method": {"name": "HSE06 perturbation theory, with the ions held, on the structure from r²SCAN+U (U = 2.5 eV on Fe), in its magnetic order", "program": "dft", "known_error": "In our tests of HSE06 on 15 magnetic insulators, beside four in which it gave no value or didn't finish, the electronic permittivity was typically 6% from the measured one, and no crystal's mean error was much over 10%, except in two compounds of Eu, whose values were 20 and 51% too high."}, "notes": ["The indices and the reflectance, at normal incidence, hold well below the gap and above the vibrations, and the polarisability is by Clausius and Mossotti's relation. A single permittivity is a mean over directions, and the single index and the reflectance follow from the mean electronic permittivity. The principal indices are listed lowest first, and the birefringence is their spread.", "Tensors have x along a and y in the plane of a and b, and a Born tensor is that of the atom at its site's listed position, with a row for each direction of the field. An element's sites are numbered in the structure's order.", "The structure's stability wasn't tested in HSE06.", "The values leave out spin–orbit coupling.", "The remaining notes are on the crystal's structure and ground state.", "In our tests on oxides, the gap in r²SCAN with a U missed measured ones by 0.5 eV on average, and was about as often too wide as too narrow.", "r²SCAN+U can choose the wrong magnetic order, or give one to a crystal that really has none."], "caution": "Some of these results are doubtful; see the notes after them.", "values": {"electronic_permittivity": 9.41, "refractive_index": 3.07, "principal_refractive_indices": [2.529, 3.04, 3.547], "birefringence": 1.018, "reflectance_below_the_gap": 0.258, "electronic_polarisability_Å3_per_formula_unit": 27.5, "electronic_permittivity_tensor": [[10.1, 0.31, 2.84], [0.31, 9.35, 0.99], [2.84, 0.99, 8.76]], "born_charges_e": [{"site": "Ag", "mean": 2.34, "tensor": [[1.7, -0.15, 0.3], [-0.07, 2.81, 1.17], [0.91, 1.11, 2.51]]}, {"site": "Bi", "mean": 5.24, "tensor": [[4.87, 0.49, -0.1], [0.32, 6.03, 1.34], [0.17, 0.37, 4.83]]}, {"site": "Fe1", "mean": 4.63, "tensor": [[6.07, 0.35, 2.38], [0.87, 3.46, 0.21], [-0.17, -0.66, 4.37]]}, {"site": "Fe2", "mean": 4.35, "tensor": [[5.98, -0.94, 0.4], [-0.49, 3.31, -1.08], [1.39, -0.3, 3.75]]}, {"site": "O1", "mean": -2.17, "tensor": [[-1.54, 1.09, -0.96], [0.82, -1.69, -1.13], [-0.23, -0.42, -3.29]]}, {"site": "O2", "mean": -0.22, "tensor": [[-0.25, 1.12, 1.87], [0.14, -0.86, -1.12], [0.22, 0.3, 0.44]]}, {"site": "O3", "mean": -2.37, "tensor": [[-3.19, 0.46, -1.18], [0.88, -1.88, 0.44], [-0.99, 0.08, -2.03]]}, {"site": "O4", "mean": -1.03, "tensor": [[-1.31, 0.3, -1.67], [1.0, -0.56, 1.03], [-0.28, -0.01, -1.22]]}, {"site": "O5", "mean": -3.12, "tensor": [[-4.69, -1.69, -0.06], [-2.58, -3.01, 0.54], [-0.51, 0.49, -1.67]]}, {"site": "O6", "mean": -2.2, "tensor": [[-1.46, 1.19, 0], [1.3, -2.75, -0.06], [-0.44, 0.17, -2.39]]}, {"site": "O7", "mean": -2.37, "tensor": [[-1.73, -0.04, -0.87], [-0.46, -1.96, -0.66], [-0.48, -0.33, -3.41]]}, {"site": "O8", "mean": -3.08, "tensor": [[-4.45, -2.19, -0.1], [-1.73, -2.91, -0.68], [0.43, -0.82, -1.88]]}]}, "structure": {"cell": {"a": 5.176, "b": 5.337, "c": 6.199, "alpha": 68.15, "beta": 79.24, "gamma": 85.45}, "sites": [["Ag", "1a", 0, 0, 0], ["Bi", "1a", 0.7202, 0.2356, 0.4101], ["Fe", "1a", 0.1661, 0.7362, 0.5416], ["Fe", "1a", 0.6193, 0.585, 0.7795], ["O", "1a", 0.0857, 0.0571, 0.2833], ["O", "1a", 0.3254, 0.7204, 0.0362], ["O", "1a", 0.3332, 0.4316, 0.7141], ["O", "1a", 0.4097, 0.6599, 0.2328], ["O", "1a", 0.4415, 0.907, 0.5714], ["O", "1a", 0.7088, 0.2727, 0.0322], ["O", "1a", 0.8848, 0.8774, 0.7515], ["O", "1a", 0.8933, 0.5498, 0.5281]], "relaxed_in": "r²SCAN+U (U = 2.5 eV on Fe)", "starting_structure": "a calculated one from the Alexandria database"}, "ground_state": {"method": "r²SCAN+U", "program": "dft", "energy_above_hull_meV_per_atom": 156, "magnetic_order": "antiferromagnetic"}, "notes_on_the_results": {"notes": ["For one entry of the Born tensor of the site O2, PBEsol+U, on its own structure, gives 2.15 e and HSE06 gives −0.25 e. So large a difference is rare in our runs, and either calculation's Born charges may be far off, as may any figure that rests on them.", "Where the gap without exact exchange is narrow or closed, as it is here, HSE06's electronic permittivity can be far off. In our test on PbS, as HSE06 relaxed it, it was 24% too low."]}, "run_times": {"this_property": ["HSE06 single point (24 atoms, 32 k-points, spin-polarised): 19 min on 16 vCPUs (AMD EPYC).", "HSE06 DFPT permittivity and Born charges with their ground state (24 atoms, 32 k-points, further k-points of its own for the field's response, spin-polarised): 45 min on 32 vCPUs (Intel Xeon).", "Together these used 29 vCPU-hours."]}}